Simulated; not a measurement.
{"formula": "FeAl2O4", "space_group": "Fd-3m", "property": "relaxed structure and ground state", "method": {"name": "PBE", "program": "VASP 6.6.1", "in_general": "The crystal is relaxed with density functional theory in VASP, a plane-wave PAW code, using PBE, a GGA functional, with spin. DFT starts from a learned potential's guess (PET-MAD or PET-OMat) where that lies near the starting structure, and from the starting structure too where the guess goes far. A few collinear magnetic orders are tried wherever a moment survives, and the relaxation keeps the starting symmetry unless such an order lowers it. All this is at 0 K, for perfectly ordered crystals, without zero-point energy, spin–orbit coupling, a Hubbard U or long-range dispersion forces. VASP gives the energies, forces and stresses, and our own optimiser moves the atoms and the cell, with the stress corrected for the finite cutoff.", "caveats": ["The ground state's runs didn't search the filling of the open d or f shell, so a state of lower energy, perhaps with a gap, may have been missed."]}, "caution": "Some of these results are doubtful; see the notes after them.", "structure": {"origin_choice": 2, "cell": {"a": 8.21}, "sites": [["Fe", "8a", 0.125, 0.125, 0.125], ["Al", "16d", 0.5, 0.5, 0.5], ["O", "32e", 0.265, 0.265, 0.265]], "relaxed_in": "PBE", "starting_structure": "a calculated one from the Materials Project", "before_relaxation": {"space_group": "Fd-3m", "origin_choice": 2, "cell": {"a": 8.127}, "sites": [["Fe", "8a", 0.125, 0.125, 0.125], ["Al", "16d", 0.5, 0.5, 0.5], ["O", "32e", 0.2652, 0.2652, 0.2652]]}}, "values": {"volume_Å3_per_atom": 9.88, "density_g_per_cm3": 4.17, "formation_energy_eV_per_atom": -2.373, "band_gap_eV": 0.0, "magnetic_order": "antiferromagnetic", "net_spin_moment_μB_per_formula_unit": 0.0, "largest_atomic_spin_moment_μB": 3.16}, "notes_on_the_results": {"notes": ["Relaxed FeAl₂O₄: space group Fd-3m, 14 atoms in the primitive cell, 9.88 Å³ per atom, 4.17 g/cm³", "Neighbours: Fe has 4 O at 1.99 Å [FeO₄ tetrahedron]. Al has 6 O at 1.94 Å [AlO₆ octahedron, angles 82 to 98°]. O has 3 Al at 1.94 Å and 1 Fe at 1.99 Å. The shortest Al–Al distance is 2.90 Å, Fe–Al 3.40 Å and Fe–Fe 3.55 Å.", "Formation energy: −2.373 eV per atom, from ferromagnetic bcc Fe (space group Im-3m), fcc Al (space group Fm-3m) and O₂ molecules.", "Magnetism: antiferromagnetic, with no net moment. Spins are opposed in all of the Fe–Fe pairs at 3.55 Å. The spins form alternating (100) layers, 2.1 Å apart. The moments within atomic spheres, whose radii are about 0.4 of each atom's shortest bond and so grow with it, are Fe ±3.16, O ±0.06 μB.", "This is the lowest state found from 14 collinear starts. On the structure relaxed from parallel spins, rougher runs with fewer k-points give the states these energies in meV per Fe, by the share of Fe–Fe pairs that are opposed: this order (all at 3.55 Å), −31; 3/4 at 3.55 Å, −16.4; half at 3.55 Å, −0.4; parallel, 0. With the full k-points, and relaxed only where that promised a gain, this state lies 31 meV per Fe below parallel spins. Relaxing this order promised next to no gain, so its structure is the one to which the parallel start relaxed. The list leaves out further states, from +0.8 up.", "The Fe ions lie on a symmetry axis with their d level partly filled. Uniform strains that split it led to no clearly lower state, but no run started from a Jahn–Teller distortion that alternates from ion to ion. So PBE could have missed a gap that needs such a distortion, or an order of the orbitals or charges.", "Band gap (PBE): none, so it is a metal. The density of states at the Fermi level, averaged over about 0.1 eV, is 1.19 per eV per atom."]}, "run_times": {"this_calculation": ["VASP, PBE single point, 21 runs (14 atoms): from 18 s (5×5×5 k-mesh, light settings) to 95 s (7×7×7 k-mesh, spin-polarised) on 16 vCPUs, summing to 18 min.", "VASP, PBE single point, 3 runs (28 atoms, 64 k-points, spin-polarised, light settings): 53 s to 3.2 min each on 32 vCPUs, summing to 5.6 min.", "The learned potential PET-OMat, finite-difference Hessian to precondition DFT's relaxation (14 atoms): 11 s on 4 vCPUs (Intel Xeon).", "VASP, PBE relaxation (14 atoms, 5×5×5 k-mesh, spin-polarised, 2 steps): 85 s on 16 vCPUs (AMD EPYC).", "VASP, PBE single point with band energies (14 atoms, 7×7×7 k-mesh, bands at 47 k-points, spin-polarised): 2.0 min on 16 vCPUs (Intel Xeon).", "Together these used 8.6 vCPU-hours."]}}